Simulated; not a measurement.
{"formula": "La2IrBr", "space_group": "R-3m", "property": "relaxed structure and formation energy", "method": {"name": "r²SCAN+rVV10", "program": "our DFT code"}, "notes": ["A learned potential took the relaxation's first steps, and DFT finished it. No distortion of lower symmetry was looked for, except any that an order of spins or orbitals brings, so the crystal may be unstable against one.", "The values with spin–orbit coupling rest on a further run, with no atom moved. All the others leave it out. In our tests on six compounds, our DFT code and VASP differed by 0.01 eV per atom on average in the coupling's effect on the formation energy.", "The hull is built from a list of measured and predicted phases of these elements, in the same method. Most of those were relaxed by a learned potential and then loosely by DFT, which in a few left the potential's cell as it was.", "In our tests the cohesive energies of 22 transition metals missed by 0.4 eV per atom on average, and a compound carries its elements' errors in proportion.", "The states at the Fermi level are averaged over about 0.1 eV.", "The formation energy is relative to double hcp La, fcc Ir and solid Br₂.", "Our list of phases has no other structure of this formula, so none was compared."], "values": {"formation_energy_eV_per_atom": -1.371, "energy_above_hull_meV_per_atom": 0, "cohesive_energy_eV_per_atom": 5.75, "band_gap_eV": 0.0, "states_at_fermi_level_per_eV_per_atom": 0.33, "unenhanced_sommerfeld_coefficient_mJ_per_K2_per_mol_of_atoms": 0.78, "density_g_per_cm3": 7.77, "volume_Å3_per_atom": 29.39, "magnetic_order": "none", "formation_energy_with_spin_orbit_eV_per_atom": -1.351, "band_gap_with_spin_orbit_eV": 0.0, "states_at_fermi_level_with_spin_orbit_per_eV_per_atom": 0.32, "dimensions_of_bonding": 3, "is_polar": false, "nearest_neighbours_Å": {"La–Ir": 2.86, "La–Br": 3.37}, "neighbours": {"La": "3 Ir at 2.86 Å and 3 Br at 3.37 Å", "Ir": "6 La at 2.86 Å [octahedron, angles 86 to 94°]", "Br": "6 La at 3.37 Å [BrLa₆ octahedron, angles 76 to 104°]"}, "shortest_distances_of_other_pairs_Å": {"La–La": 3.91}, "lowest_mixture_of_other_formulas": [{"formula": "La4Ir2Br", "space_group": "R-3m", "share_of_atoms": 0.438, "formation_energy_eV_per_atom": -1.033, "structure_is_from": "Alexandria"}, {"formula": "La3IrBr3", "space_group": "I4_132", "share_of_atoms": 0.438, "formation_energy_eV_per_atom": -1.705, "structure_is_from": "the Materials Project"}, {"formula": "LaIr", "space_group": "P6_3/mmc", "share_of_atoms": 0.125, "formation_energy_eV_per_atom": -0.748, "structure_is_from": "Alexandria"}], "energy_above_that_mixture_meV_per_atom": -80}, "structure": {"cell": {"a": 4.172, "c": 23.392}, "sites": [["La", "6c", 0, 0, 0.2674], ["Ir", "3a", 0, 0, 0], ["Br", "3b", 0, 0, 0.5]], "relaxed_in": "r²SCAN+rVV10", "before_relaxation": {"source": "a calculated one from the Alexandria database", "space_group": "R-3m", "cell": {"a": 4.212, "c": 23.684}, "sites": [["La", "6c", 0, 0, 0.2683], ["Ir", "3a", 0, 0, 0], ["Br", "3b", 0, 0, 0.5]]}}, "notes_on_the_results": {"notes": ["Through its 3 Br, La shares edges with 3 La, and corners with 9 La (La–Br–La 76 to 180°). That count leaves out Ir.", "The relaxed crystal is itself among the listed phases, one from Alexandria.", "No lower state came from starting with parallel spins."], "on_the_method": {"known_error": "On compounds with a large volume per atom in our tests, it missed measured formation enthalpies by 0.06 eV per atom and volumes by 1.7% on average. Its competing phases and elements may have used any of our builds. Put on one zero, their energies agreed within 0.13 meV per atom in nine of ten, but about one magnetic run in fifty ended in another state."}}, "run_times": {"relaxation_and_ground_state": ["The learned potential PET-MAD, first guess at the structure, which DFT may not use (4 atoms): 14 s on 4 vCPUs (AMD EPYC).", "Our DFT code, r²SCAN+rVV10 single point, 4 runs (4 atoms): from 7 s (338 k-points, light settings) to 12 s (338 k-points, spin-polarised, light settings) on 4 vCPUs (Intel Xeon), summing to 37 s.", "Our DFT code, r²SCAN+rVV10 relaxation (4 atoms, 392 k-points, 4 steps): 7 s on 4 vCPUs (Intel Xeon).", "Our DFT code, r²SCAN+rVV10 relaxation (4 atoms, 2,048 k-points, 5 steps): 16 s on 16 vCPUs (Intel Xeon).", "Our DFT code, r²SCAN+rVV10 single point with band energies (4 atoms, 400 k-points, bands at 213 k-points): 8 s on 4 vCPUs (Intel Xeon).", "Our DFT code, r²SCAN+rVV10 single point with density of states (4 atoms, 1,372 k-points): 18 s on 16 vCPUs (Intel Xeon).", "Our DFT code, r²SCAN+rVV10+SOC single point with density of states (4 atoms, 1,372 k-points): 25 s on 16 vCPUs (Intel Xeon).", "Together these used 20 vCPU-minutes."]}}